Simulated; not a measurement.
{"formula": "Ti3VZn2", "space_group": "P4/mmm", "property": "Bader charges", "method": {"name": "r²SCAN, with Bader's analysis of the density", "program": "our DFT code", "known_error": "In our tests on over 100 crystals, our DFT code's and VASP's mean charges of an element differed by 0.01 e in the median, and by about 0.3 e at most, in perchlorates, where our DFT code's match a calculation with all the electrons."}, "notes": ["Sites are numbered by element in the order of the structure's list, and are given only where an element's atoms differ by 0.05 e or more.", "A Bader charge is not an oxidation state: in a salt it's usually smaller, and in an alloy it also counts how the atoms share the space.", "Our own script averages the atoms' charges, and gives any maximum of the density on a bond between two like atoms of a non-metal or metalloid to those atoms.", "Electrons between the atoms, as in an electride, count as an atom's unless the density has a maximum there.", "The remaining notes are on the crystal's structure and ground state.", "r²SCAN can give a metal moments that are too large, or that the real one lacks, and can choose the wrong order."], "caution": "The crystal's structure or ground state is in some doubt; see the notes after the results.", "structure": {"cell": {"a": 3.149, "c": 9.435}, "sites": [["Ti", "1a", 0, 0, 0], ["Ti", "2g", 0, 0, 0.3329], ["V", "1d", 0.5, 0.5, 0.5], ["Zn", "2h", 0.5, 0.5, 0.1688]], "relaxed_in": "r²SCAN", "starting_structure": "a calculated one from the Alexandria database"}, "values": {"mean_charges_e": {"Ti": 0.97, "V": -0.65, "Zn": -1.14}, "charges_of_unlike_sites_e": {"Ti1": 1.09, "Ti2": 0.92}, "mean_basin_volumes_Å3": {"Ti": 12.4, "V": 18.1, "Zn": 19.0}}, "ground_state": {"method": "r²SCAN", "program": "our DFT code", "energy_above_hull_meV_per_atom": 3, "magnetic_order": "antiferromagnetic"}, "notes_on_the_results": {"notes": ["The remaining notes are on the crystal's structure and ground state.", "In its magnetic order, a distortion strains the crystal by up to 1.7%, which is averaged out in the structure that is given."]}, "run_times": {"this_property": ["Our DFT code, r²SCAN single point with Bader charges (24 atoms, 256 k-points, spin-polarised): 83 s on 16 vCPUs (AMD EPYC)."]}}